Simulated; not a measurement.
{"formula": "CaY2", "space_group": "P-3m1", "property": "electric field gradients and quadrupole couplings", "method": {"name": "r²SCAN", "program": "dft", "known_error": "These runs use the DFT code's usual PAW data, as the ground state did."}, "notes": ["The gradients are for atoms at rest. Vzz is the tensor's principal value of largest size. A coupling is the size of eQVzz/h, for the isotope's tabulated quadrupole moment Q (Stone, IAEA, INDC(NDS)-0833, 2021).", "The gradients are those of the magnetic state, whose order, uneven filling of the orbitals or slight distortion can give a site a gradient or an asymmetry that the structure's symmetry forbids. Where it makes a site's atoms differ, the largest is given. An NQR line leaves out the hyperfine field of that order, which would split it.", "The remaining notes are on the crystal's structure and ground state.", "r²SCAN can give a metal moments that are too large, or that the real one lacks, and can choose the wrong order."], "caution": "Some of these results are doubtful; see the notes after them.", "values": {"sites": {"Ca": {"Vzz_1e21_V_per_m2": -2.13, "asymmetry": 0.0, "Vzz_axis": "along c", "isotope": "43Ca", "quadrupole_coupling_size_MHz": 2.11, "highest_NQR_line_MHz": 0.451}, "Y": {"Vzz_1e21_V_per_m2": 0.38, "asymmetry": 0.0}}}, "structure": {"cell": {"a": 3.684, "c": 9.226}, "sites": [["Ca", "1a", 0, 0, 0], ["Y", "2d", "1/3", "2/3", 0.3469]], "relaxed_in": "r²SCAN", "starting_structure": "a calculated one from the Alexandria database"}, "ground_state": {"method": "r²SCAN", "program": "dft", "energy_above_hull_meV_per_atom": 74, "magnetic_order": "antiferromagnetic"}, "notes_on_the_results": {"notes": ["At Y, a coarser mesh of k-points may change the gradient by up to a quarter, or by 0.04 × 10²¹ V/m² where it is small.", "The remaining notes are on the crystal's structure and ground state.", "Another structure of this formula, one built by analogy in space group C2/m, lies 21 meV per atom below the crystal."]}, "run_times": {"this_property": ["r²SCAN single point with electric field gradients (6 atoms, 2,420 k-points, spin-polarised): 84 s on 16 vCPUs (Intel Xeon).", "r²SCAN single point with electric field gradients on a coarser k-mesh as a check (6 atoms, 972 k-points, spin-polarised): 99 s on 4 vCPUs (Intel Xeon).", "Together these used 29 vCPU-minutes."]}}